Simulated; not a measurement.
{"formula": "Mg4In3Al", "space_group": "P4/mmm", "property": "optical response and colour of a metal", "method": {"name": "r²SCAN", "program": "dft", "known_error": "In our tests on 21 metals, its reflectance near 633 nm missed the measured one by 4 percentage points in the median, but by 19 to 28 in copper, TiN and AuAl₂, and in an earlier test by 38 in VN."}, "notes": ["The spectrum is that of independent particles, without local fields or spin–orbit coupling. The free electrons' damping isn't calculated, but taken as 0.1 eV. The transitions between bands are smeared by 0.1 eV, and their lifetimes, which would smooth peaks and dips, are left out.", "A reflectance is a flat surface's at normal incidence, and the colour is that of its mirror reflection in daylight. They and ε are means over polarisations. The film is free-standing and has that mean ε, and the sunlight is AM1.5G. The sphere is far smaller than the wavelength, and a value for a range is a mean over photon energy. The dip is the lowest clear local minimum from 390 to 750 nm, and its place is only rough.", "The lowest plasmon is taken as the first energy at which ε₁ rises through zero with an ε₂ under 2, or under 5 if that zero is sharp. The strongest peak of energy loss can lie far higher. Over 8 eV ε₁ often grazes zero, so the plasmon can be many eV wide, and another zero could have counted. Its energy hasn't been tested against measurement."], "values": {"unscreened_plasma_energy_of_free_electrons_eV": 9.15, "least_unscreened_plasma_energy_over_polarisations_eV": 8.39, "polarisation_of_plasmon_and_onset": "across c", "lowest_plasmon_eV": 11.92, "interband_onset_eV": null, "reflectance_percent": {"450 nm": 86, "550 nm": 80, "633 nm": 74, "650 nm": 73}, "permittivity_at_633_nm": {"ε1": -19, "ε2": 26}, "dip_in_reflectance": {"wavelength_nm": 670, "reflectance_percent": 72}, "interband_ε2": {"0.5 eV": 120, "0.75 eV": 63, "1 eV": 22, "1.25 eV": 11, "1.5 eV": 7.0, "2 eV": 26, "3 eV": 5.9, "5 eV": 0.88}, "plasmonic_quality_−ε1/ε2_at_633_nm": 0.72, "colour_CIELAB": {"L*": 92, "a*": -2, "b*": -5, "C*": 5}, "sunlight_absorbed_by_an_opaque_piece_percent": 13, "daylight_through_a_10_nm_film_percent": 13, "width_of_hyperbolic_range_eV": 0.0, "absorption_of_a_small_sphere_in_water_um2_per_um3": {"400 to 700 nm": 6.0, "700 to 1350 nm": 1.3}, "mean_interband_ε2_from_800_to_2500_nm": 40}, "structure": {"cell": {"a": 3.659, "c": 13.12}, "sites": [["Mg", "2g", 0, 0, 0.1297], ["Mg", "2g", 0, 0, 0.3853], ["In", "1c", 0.5, 0.5, 0], ["In", "2h", 0.5, 0.5, 0.2599], ["Al", "1d", 0.5, 0.5, 0.5]], "relaxed_in": "r²SCAN", "starting_structure": "a calculated one from the Alexandria database"}, "ground_state": {"method": "r²SCAN", "program": "dft", "energy_above_hull_meV_per_atom": 66, "magnetic_order": "none"}, "notes_on_the_results": {"notes": ["The free electrons' plasma energy is 9.15 eV (9.5 across c and 8.4 along c). The plasmon is given for light polarised across c, where the crystal conducts best. With the transitions between bands, the lowest plasmon lies at 11.92 eV, where that polarisation's ε₁ rises through zero and ε₂, with the free electrons' part, is 0.07.", "Up to 8 eV, the mean ε₂ of the transitions between bands has a local peak of 26 at 2.0 eV. For light polarised across c, the ε₂ of the transitions between bands is already over 1 at 0.3 eV, the lowest energy that is looked at, so no onset is given. But it falls under 1 higher up. Counting only energies below 5 eV, it stays there longest from 4.77 eV, and that stretch lasts up to 19 eV, as far as is looked. A clear window, in which it stays under 1 just above the plasmon, is looked for only where the plasmon lies under 5 eV.", "At 633 nm, depending on the polarisation, it reflects 76% across c and 69% along c, a contrast of 8 points by the unrounded values.", "Between 0.5 and 5 eV, a small sphere of it in water absorbs with its most prominent peak at 1.80 eV, where its cross-section for each volume is 7.0 μm² per μm³ and ε is −11 + 16i for the polarisation that absorbs most. By 5 eV that cross-section has risen further, to 82. The sphere's plasmon needs ε₁ near −3.5 and a small ε₂."]}, "run_times": {"this_property": ["r²SCAN single point with independent-particle optics (8 atoms, 324 k-points, 162-point k-mesh for the optics, 95 bands, k·p interpolation between the k-points): 69 s on 4 vCPUs (AMD EPYC)."]}}